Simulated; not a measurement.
{"formula": "Ca2ZnRuO6", "space_group": "C2/m", "property": "orbital make-up of the electronic states", "method": {"name": "r²SCAN, with Löwdin's projections of the states", "program": "our DFT code", "known_error": "In our tests on 61 crystals, our DFT code and VASP agreed within 0.05 eV on a centre and 1 point on a share nine times in ten, but another choice of orbitals often changes a share by 10 to 60% of itself, and typically moves a centre by 0.1 eV, or by 0.3 for an early metal's d and 0.7 for a metal's p."}, "notes": ["Our DFT code projects the states on free atoms' orbitals, made orthogonal by Löwdin's method, and our own script averages over energy, so counts and shares are approximate.", "A shell's centre is the mean energy of the middle 80% of its filled states, over all its element's atoms, and its marks are the means around their 10% and 90% points. Its count includes its share of the bonds, so a formally empty shell has one too.", "What a shell has below the lowest energy that is counted, as in the 2s bands of N, O and F, is left out, so its count can be short.", "In our tests against measurement (in arXiv:1505.05245 and arXiv:2007.11150), r²SCAN put the d states of Zn and Cd 1.6 to 3.2 eV too high.", "Energies are from the Fermi level, and states are counted down to −12 eV, or −17 for Zn 3d. A shell may have gaps between its marks, so its centre is a mean and needn't be a level. Weight in a distant band can pull a mark far out, and the centre too.", "Densities of states are of both spins, and are converged to about 5%, except beside narrow peaks and in dips. Those at the Fermi level are averaged over about 0.1 eV, so beside a steep edge they take in its tail.", "The rest of the states lies in shells that aren't named, such as most elements' outer s, or in no orbital, as between the atoms. Most metals' empty p shells aren't projected on, so their neighbours' counts and shares take in part of that weight.", "The empty d shell of Ca is projected on for the shares, and not for the counts.", "The d shell of Ca is wide enough to take in part of the neighbours' states, so its weight at the Fermi level can be too high.", "The remaining notes are on the crystal's structure and ground state.", "Without a U, r²SCAN can turn an insulating oxide or halide with moments into a metal.", "r²SCAN can give a metal moments that are too large, or that the real one lacks, and can choose the wrong order."], "caution": "The crystal's structure or ground state is in some doubt; see the notes after the results.", "values": {"filled_shells": {"Zn 3d": {"electrons_per_atom": 9.9, "centre_eV": -4.83, "lower_mark_eV": -6.0, "upper_mark_eV": -2.4}, "Ru 4d": {"electrons_per_atom": 5.4, "centre_eV": -4.85, "lower_mark_eV": -6.6, "upper_mark_eV": -0.6}, "O 2p": {"electrons_per_atom": 5.1, "centre_eV": -2.85, "lower_mark_eV": -5.9, "upper_mark_eV": -0.9}}, "states_at_the_fermi_level_per_eV_per_atom": 0.44, "mean_states_per_eV_per_atom_in_ranges_from_the_fermi_level": {"−1.5 to 0 eV": 0.64, "−0.3 to 0 eV": 0.45, "0 to 0.3 eV": 0.29, "0 to 1.5 eV": 0.26}, "shares_at_the_fermi_level_percent": {"O 2p": 56, "Ru 4d": 37, "Ca 3d": 3, "Zn 3d": 1, "the rest": 3}, "states_at_the_fermi_level_per_eV_per_atom_of_its_element": {"Ca 3d": 0.06, "Zn 3d": 0.044, "Ru 4d": 1.61, "O 2p": 0.41}}, "structure": {"cell": {"a": 9.393, "b": 5.443, "c": 5.49, "beta": 125.05}, "sites": [["Ca", "4i", 0.2494, 0, 0.7319], ["Zn", "2a", 0, 0, 0], ["Ru", "2d", 0, 0.5, 0.5], ["O", "4i", 0.263, 0, 0.1643], ["O", "8j", 0.0555, 0.2551, 0.3159]], "relaxed_in": "r²SCAN", "starting_structure": "a calculated one from the Alexandria database"}, "ground_state": {"method": "r²SCAN", "program": "our DFT code", "energy_above_hull_meV_per_atom": 45, "magnetic_order": "ferromagnetic"}, "notes_on_the_results": {"notes": ["Within 1.5 eV of the Fermi level the density of states, per eV and atom and averaged over about 0.1 eV, is highest (1.02) at −1.40 eV. Within 1.5 eV of the Fermi level it is lowest (0.002) at +0.65 eV.", "The remaining notes are on the crystal's structure and ground state.", "The ground state leaves out spin–orbit coupling, which is strong on Ru, and can change or remove the moments, and with them the order and any gap."]}, "run_times": {"this_property": ["Our DFT code, r²SCAN single point with density of states, 2 runs (10 atoms, 9×9×9 k-mesh, 17×17×17 k-mesh for the density of states, spin-polarised): 99 s to 1.9 min each on 16 vCPUs (AMD EPYC).", "Of these, the runs added for the analysis of the shells (methods run: r²SCAN) used 26 vCPU-minutes.", "Of these, the runs added for the analysis of the Fermi level (methods run: r²SCAN) used 31 vCPU-minutes.", "A calculation may also rest on runs that weren't added for it."]}}